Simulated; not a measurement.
{"formula": "Cu3Ti(PO4)4", "space_group": "Pm", "property": "Bader charges", "method": {"name": "r²SCAN, with Bader's analysis of the density", "program": "our DFT code", "known_error": "In our tests on over 100 crystals, our DFT code's and VASP's mean charges of an element differed by 0.01 e in the median, and by about 0.3 e at most, in perchlorates, where our DFT code's match a calculation with all the electrons."}, "notes": ["Sites are numbered by element in the order of the structure's list, and are given only where an element's atoms differ by 0.05 e or more.", "A Bader charge is not an oxidation state: in a salt it's usually smaller, and in an alloy it also counts how the atoms share the space.", "Our own script averages the atoms' charges, and gives any maximum of the density on a bond between two like atoms of a non-metal or metalloid to those atoms.", "The remaining notes are on the crystal's structure and ground state.", "r²SCAN can choose the wrong magnetic order, or give one to a crystal that really has none."], "caution": "The crystal's structure or ground state is in some doubt; see the notes after the results.", "structure": {"cell": {"a": 5.028, "b": 5.958, "c": 9.848, "beta": 91.3}, "sites": [["Cu", "1a", 0, 0, 0], ["Cu", "1a", 0.2621, 0, 0.4893], ["Cu", "1b", 0.5032, 0.5, 0.8809], ["Ti", "1b", 0.8541, 0.5, 0.4059], ["P", "1a", 0.436, 0, 0.8011], ["P", "1a", 0.8276, 0, 0.292], ["P", "1b", 0.3029, 0.5, 0.583], ["P", "1b", 0.9503, 0.5, 0.0775], ["O", "1a", 0.1285, 0, 0.3124], ["O", "1a", 0.1364, 0, 0.829], ["O", "1a", 0.4683, 0, 0.648], ["O", "1a", 0.7641, 0, 0.1388], ["O", "1b", 0.2683, 0.5, 0.7355], ["O", "1b", 0.5942, 0.5, 0.5475], ["O", "1b", 0.6481, 0.5, 0.0543], ["O", "1b", 1.0004, 0.5, 0.2338], ["O", "2c", 0.0916, 0.2991, 0.0141], ["O", "2c", 0.1385, 0.3088, 0.5122], ["O", "2c", 0.585, 0.1999, 0.8678], ["O", "2c", 0.6992, 0.2085, 0.36]], "relaxed_in": "r²SCAN", "starting_structure": "a calculated one from the Materials Project"}, "values": {"mean_charges_e": {"Cu": 1.39, "Ti": 2.4, "P": 3.88, "O": -1.38}, "charges_of_unlike_sites_e": {"Cu1": 1.44, "Cu2": 1.32, "Cu3": 1.43, "O1": -1.43, "O2": -1.31, "O3": -1.43, "O4": -1.34, "O5": -1.38, "O6": -1.45, "O7": -1.32, "O8": -1.39, "O9": -1.35, "O10": -1.42, "O11": -1.33, "O12": -1.42}, "mean_basin_volumes_Å3": {"Cu": 10.1, "Ti": 7.3, "P": 2.8, "O": 15.0}}, "ground_state": {"method": "r²SCAN", "program": "our DFT code", "energy_above_hull_meV_per_atom": 75, "magnetic_order": "antiferromagnetic"}, "notes_on_the_results": {"notes": ["The basins leave out 2% of the cell, where the density is under 0.001 electrons per bohr³.", "The remaining notes are on the crystal's structure and ground state.", "Without a U, the gap in r²SCAN of a compound with moments on an open d shell can be several times too narrow."]}, "run_times": {"this_property": ["Our DFT code, r²SCAN single point with Bader charges (48 atoms, 64 k-points, spin-polarised): 2.5 min on 16 vCPUs (AMD EPYC)."]}}